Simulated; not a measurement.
{"formula": "TiWRh6", "space_group": "P-6m2", "property": "orbital make-up of the electronic states", "method": {"name": "r²SCAN, with Löwdin's projections of the states", "program": "our DFT code", "known_error": "In our tests on 61 crystals, our DFT code and VASP agreed within 0.05 eV on a centre and 1 point on a share nine times in ten, but another choice of orbitals often changes a share by 10 to 60% of itself, and typically moves a centre by 0.1 eV, or by 0.3 for an early metal's d and 0.7 for a metal's p."}, "notes": ["Our DFT code projects the states on free atoms' orbitals, made orthogonal by Löwdin's method, and our own script averages over energy, so counts and shares are approximate.", "A shell's centre is the mean energy of the middle 80% of its filled states, over all its element's atoms, and its marks are the means around their 10% and 90% points. Its count includes its share of the bonds, so a formally empty shell has one too.", "Energies are from the Fermi level, and states are counted down to −12 eV, or −17 for Ti 3d and W 5d. A shell may have gaps between its marks, so its centre is a mean and needn't be a level. Weight in a distant band can pull a mark far out, and the centre too.", "Densities of states are of both spins, and are converged to about 5%, except beside narrow peaks and in dips. Those at the Fermi level are averaged over about 0.1 eV, so beside a steep edge they take in its tail.", "The rest of the states lies in shells that aren't named, such as most elements' outer s, or in no orbital, as between the atoms. Most metals' empty p shells aren't projected on, so their neighbours' counts and shares take in part of that weight.", "These states are calculated without spin–orbit coupling, which would split W 5d."], "structure": {"cell": {"a": 5.443, "c": 4.36}, "sites": [["Ti", "1a", 0, 0, 0], ["W", "1d", "1/3", "2/3", 0.5], ["Rh", "3j", 0.5004, 0.4996, 0], ["Rh", "3k", 0.8318, 0.1682, 0.5]], "relaxed_in": "r²SCAN", "starting_structure": "a calculated one from the Open Quantum Materials Database"}, "values": {"filled_shells": {"Ti 3d": {"electrons_per_atom": 2.8, "centre_eV": -2.32, "lower_mark_eV": -5.1, "upper_mark_eV": -0.3}, "W 5d": {"electrons_per_atom": 4.7, "centre_eV": -3.31, "lower_mark_eV": -5.7, "upper_mark_eV": -0.7}, "Rh 4d": {"electrons_per_atom": 8.2, "centre_eV": -3.15, "lower_mark_eV": -5.4, "upper_mark_eV": -1.0}}, "states_at_the_fermi_level_per_eV_per_atom": 0.63, "mean_states_per_eV_per_atom_in_ranges_from_the_fermi_level": {"−1.5 to 0 eV": 1.01, "−0.3 to 0 eV": 0.75, "0 to 0.3 eV": 0.62, "0 to 1.5 eV": 0.7}, "shares_at_the_fermi_level_percent": {"Rh 4d": 71, "Ti 3d": 8, "W 5d": 8, "the rest": 12}, "states_at_the_fermi_level_per_eV_per_atom_of_its_element": {"Ti 3d": 0.42, "W 5d": 0.42, "Rh 4d": 0.6}}, "ground_state": {"method": "r²SCAN", "program": "our DFT code", "energy_above_hull_meV_per_atom": 0, "magnetic_order": "none"}, "notes_on_the_results": {"notes": ["Within 1.5 eV of the Fermi level the density of states, per eV and atom and averaged over about 0.1 eV, is highest (1.38) at −1.05 eV. Within 1.5 eV of the Fermi level it is lowest (0.43) at +0.80 eV."]}, "run_times": {"this_property": ["Our DFT code, r²SCAN single point with density of states (8 atoms, 8×8×8 k-mesh, 2,940-point k-mesh for the density of states): 86 s on 4 vCPUs (Intel Xeon)."]}}